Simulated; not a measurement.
{"formula": "YbAl3(BO3)4", "space_group": "R32", "property": "Bader charges", "method": {"name": "r²SCAN, with Bader's analysis of the density", "program": "our DFT code", "known_error": "In our tests on over 100 crystals, our DFT code's and VASP's mean charges of an element differed by 0.01 e in the median, and by about 0.3 e at most, in perchlorates, where our DFT code's match a calculation with all the electrons."}, "notes": ["Sites are numbered by element in the order of the structure's list, and are given only where an element's atoms differ by 0.05 e or more.", "A Bader charge is not an oxidation state: in a salt it's usually smaller, and in an alloy it also counts how the atoms share the space.", "Our own script averages the atoms' charges, and gives any maximum of the density on a bond between two like atoms of a non-metal or metalloid to those atoms.", "The values leave out spin–orbit coupling.", "The remaining notes are on the crystal's structure and ground state.", "r²SCAN binds trivalent Yb too weakly, by about 0.6 eV for each Yb atom beyond its usual error, and divalent YbCl₂ by 0.4, in our tests against measurement. It also puts Yb's filled 4f levels too high, which narrows the gap of a compound of divalent Yb or closes it.", "Beside the open 4f shell of trivalent Ce, Eu or Yb, the gap in r²SCAN usually opens at the 4f levels, and was 4 to 8 times too narrow in our tests on five oxides.", "r²SCAN can choose the wrong magnetic order, or give one to a crystal that really has none."], "caution": "The crystal's structure or ground state is in some doubt; see the notes after the results.", "structure": {"cell": {"a": 9.268, "c": 7.198}, "sites": [["Yb", "3a", 0, 0, 0], ["Al", "9d", 0.4443, 0, 0], ["B", "3b", 0, 0, 0.5], ["B", "9e", 0.5565, 0, 0.5], ["O", "9e", 0.1488, 0, 0.5], ["O", "9e", 0.4083, 0, 0.5], ["O", "18f", 0.033, 0.8168, 0.1866]], "relaxed_in": "r²SCAN", "starting_structure": "a measured one from the Crystallography Open Database"}, "values": {"mean_charges_e": {"Yb": 2.25, "Al": 2.61, "B": 2.43, "O": -1.65}, "charges_of_unlike_sites_e": {"O1": -1.68, "O2": -1.67, "O3": -1.63}, "mean_basin_volumes_Å3": {"Yb": 12.4, "Al": 3.2, "B": 1.4, "O": 12.6}}, "ground_state": {"method": "r²SCAN", "program": "our DFT code", "energy_above_hull_meV_per_atom": 0, "magnetic_order": "ferromagnetic", "kind_of_order_is_decided_in_this_method": false}, "notes_on_the_results": {"notes": ["The remaining notes are on the crystal's structure and ground state.", "The magnetic order is undecided, since the lowest states are too close to rank with confidence.", "A distortion to a lower symmetry strains the crystal by up to 0.5% and shifts atoms by up to 0.05 Å, which is averaged out in the structure that is given."]}, "run_times": {"this_property": ["Our DFT code, r²SCAN single point with Bader charges (40 atoms, 108 k-points, spin-polarised): 2.9 min on 16 vCPUs (AMD EPYC)."]}}